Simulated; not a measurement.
{"fragment": "Ir(C2H4)2Cp", "formula": "IrC9H13", "covered_by": "H*, 10 in the cell, or 5.5 a nm²", "abbreviations": {"Cp": "cyclopentadienyl, C5H5"}, "face": "Ir(211)", "about": "Part of a network of reactions for the thermal atomic layer deposition of Ir on itself. The slab was cut from the crystal at rev-vdW-DF2's lattice (a = 3.859 Å), and is 8.5 Å thick, with its lowest 50% of atoms held. It has (111) terraces three atoms wide, between (100) steps. In rev-vdW-DF2's tests of this slab with Cl, CO and an adatom, a finer k-mesh than the energies' moved an energy of adsorption by up to 0.008 eV (0.4%), a wider cell (where the site was the same) by 0.009 eV (0.5%), and more held layers by 0.02 eV (1.2%), where the percentages are of those energies' mean size.", "method": "Plane-wave PAW DFT in our DFT code. rev-vdW-DF2 made the structures and vibrations, from starts that learned potentials proposed, and r²SCAN+rVV10, optB88-vdW and RPBE are single points on those structures. optB88-vdW is close kin to rev-vdW-DF2, so their agreement shows little. RPBE has no dispersion, so it binds large fragments too weakly, to the slab and to each other. A star marks what is adsorbed. Energies are electronic, with no zero-point energy unless they say so. PET-MAD ran with D3 dispersion. The slab is Ir120, with its lowest 60 atoms held, in a cell of 1.82 nm² by 27.5 Å, with a dipole correction. Its k-mesh is 2×2 shifted for structures and 2×2 shifted for energies, which are extrapolated from a Gaussian smearing of 0.2 eV. Each energy had a search for lower electronic states. rev-vdW-DF2's also tested for a magnet, and the other methods have spin only where it found one. In a bond or a structure the slab's atoms are marked (s) and the layer's (l), and z is from the slab's highest atom under the layer alone. Atoms count as bonded within 1.22 times the sum of their covalent radii plus 0.1 Å, and hollows of different stacking aren't told apart. Wavenumbers are with the slab held still, so by the reduced mass the stretch of a bond to one of its atoms is too low, by up to about half where that atom is much the lighter. The layer is held still too, so the stretch of a heavy atom's bond to one of its light atoms can be several times too low. The layer's copies are spectators, and whatever the equation names is added to them. Every structure has that same count, which stay whole on the slab but are arranged anew, and its energy is taken against the layer alone, as its own search arranged it, which needn't be the lowest way. What is added can squeeze the spectators into the rest of a small cell, which can cost more than on a wide face at this coverage. Only a metal atom that is added, bare or in a complex, may bond to spectators, and not if one of its ligands is their like. Any other bond to one counts as another species, and so as another step. Whether such a layer would form, or last at a process's temperature, isn't tested here.", "the_layer_alone_in_rev-vdW-DF2": {"copies_by_their_bonds": {"H to 2 Ir": 10}}, "known_errors": ["Against 9 binding energies of H, O and small molecules on Ru, Rh and Ir, derived from measurements, the mean absolute error was 0.33 eV (29% of the mean size) in rev-vdW-DF2, 0.49 (43%) in r²SCAN+rVV10, 0.33 (29%) in optB88-vdW and 0.29 (25%) in RPBE. In rev-vdW-DF2, all of them were too strong. RPBE's error is mostly that of NH₃ and two alkanes, which it binds too weakly or not at all. In rev-vdW-DF2, 7 differences between them of over 0.2 eV (0.61 on average) were 25% off, and 100% had the right sign. So rev-vdW-DF2 missed our pass mark (0.2 eV and 25%, with differences under 50% off and 85% right in sign). Trends between faces are barely tested. No measured case had a halogen, a precursor or a large ligand, or was on Mo or a compound.", "In all 26 whole reactions that were checked against tabulated enthalpies (of metal halides, carbonyls and RuO₄), all four methods put the way from the gaseous precursor to the film too far uphill, by a mean 1.6 to 1.9 eV a molecule (47% to 57% of the mean size). Their spread doesn't show this error, and how it's shared among the steps is unknown.", "That check is of clean faces. Among spectators only two values were checked, water's binding among O on Ru and CO's barrier to burning among O on Rh (with 0.44 of a layer, against the measured 0.5), and the mean absolute error was 0.18 eV (20% of the mean size) in rev-vdW-DF2, 0.33 (37%) in r²SCAN+rVV10, 0.18 (21%) in optB88-vdW and 0.27 (30%) in RPBE. These are too few for a pass.", "A lower arrangement may exist. A fragment that is no step's reactant has seldom had such a start.", "Of 161 random states and tops on covered faces, a search twice as long from another seed found one lower by over 0.1 eV for 29 (18%), by 1.12 eV at most, and only a higher one for 25. It found one for 1 of the 2 that had none.", "In 14 random cases with no spin in the narrower cells, VASP's r²SCAN+rVV10 gave the saddles' heights over their two ends within 0.008 eV of this program's on average (1.0% of their mean size), and 0.04 eV at worst."], "search": "The learned potential PET-MAD relaxed 56 starts, and then 80 changes to the lowest. The starts brought the free molecule down onto the layer or into a hole in it, or took its poses from the clean face, so a lower form may lie behind a barrier. One more had DFT's state on the clean face, held while the spectators settled. Another learned potential relaxed the lowest again. DFT relaxed 6 of the proposed structures.", "reaction": "Ir(C2H4)2Cp(g) → Ir(C2H4)2(Cp)*", "its_energy_eV": {"covered": {"rev-vdW-DF2": -3.09, "r²SCAN+rVV10": -3.78, "optB88-vdW": -2.87, "RPBE": -0.24, "range": "3.54 eV, 142% of their mean size (0.91 eV without RPBE)", "signs": "agree"}}, "entrance": "PET-MAD pressed the molecule through the layer onto the slab and lifted it off in several ways, and DFT relaxed only the highest point of the lowest one or two, with the height of its centre held and springs that keep its bonds from stretching far, which can raise it. A point whose layer then moved by over 0.8 Å is passed over, so the easiest way in may be lower. It lay 3.3 Å from the slab, and at -0.43 eV against the free molecule in rev-vdW-DF2. So no clear barrier over the gas was seen, but the potential may hide one further in.", "in_rev-vdW-DF2": {"bonded": "Ir to 5 Ir; C to 1 Ir (×6)", "bonded_on_the_clean_face": "Ir to 5 Ir; C to 1 Ir (×6); H to 1 Ir", "bonds_to_the_slab_Å": {"Ir1–Ir(s)": [2.59, 2.73, 2.74, 2.91, 2.93], "C2–Ir(s)": [2.11], "C11–Ir(s)": [2.13], "C14–Ir(s)": [2.22], "C18–Ir(s)": [2.22], "C20–Ir(s)": [2.19], "C22–Ir(s)": [2.19]}, "own_bonds_Å": {"Ir1–C5": 2.12, "C2–C5": 1.49, "Ir1–C8": 2.12, "C8–C11": 1.49, "Ir1–C16": 2.22, "C14–C16": 1.52, "C16–C18": 1.52, "C18–C20": 1.44, "C14–C22": 1.44, "C20–C22": 1.48}, "bader_charge_e": -0.21, "bader_charges_e": {"Ir1": 0.33, "C2": -0.15, "C5": -0.08, "C8": -0.1, "C11": -0.12, "C14": -0.08, "C16": -0.09, "C18": -0.08, "C20": -0.09, "C22": -0.09}, "work_function_eV": {"the_layer_alone": 5.71, "with_it": 4.75}, "wavenumbers_cm-1": "54 64 82 110 124 133 150 195 208 218 246 253 323 384 418 443 443 511 523 539 587 607 616 722 726 738 748 822 831 851 917 918 930 932 961 964 986 1004 1009 1017 1030 1036 1048 1078 1099 1171 1176 1181 1225 1283 1307 1318 1350 1371 1385 1400 2590 2876 2888 2901 2907 2941 2964 2973 2985 3077 3084 3090 3099", "to_the_nearest_spectators_Å": ["H3–H(l) 2.45", "C22–H(l) 2.65", "C20–H(l) 2.66"]}, "doubts": ["Some of these results are doubtful; see the notes after them."], "notes_on_the_results": {"doubts": ["Ir(C2H4)2(Cp)* has a ring that lies on the surface, and holds its Ir by only one carbon, so it's well on the way to splitting.", "Ir(C2H4)2(Cp)* on the clean face has a ring that lies on the slab, and holds its Ir by only one carbon, so it's well on the way to splitting.", "In rev-vdW-DF2 1 of 5 starts of Ir(C2H4)2(Cp)* on the clean face didn't stay as they were. The lowest of those became Ir(CH2CH)(C2H4)(Cp)* + H*, 0.21 eV above the given state, which may be short-lived.", "On PET-MAD 14 of 112 starts of Ir(C2H4)2(Cp)* on the clean face broke up, so it may split as it lands. Its state is only the lowest that stayed whole."]}, "run_times": ["a search for a fragment's layers with the learned potential PET-MAD (163 atoms): 3,599 s on 16 vCPUs (AMD EPYC).", "anneals by molecular dynamics, and relaxations with a learned potential, and not DFT (130 atoms): 64 s on one shared H100.", "relaxations with a learned potential, and not DFT, 2 runs (130 to 153 atoms): 1 s each on one shared H100.", "rev-vdW-DF2 relaxation of a slab in our DFT code, 10 runs (130 to 153 atoms): 131 to 2,493 s each on 16 vCPUs (AMD EPYC, Intel Xeon).", "rev-vdW-DF2 single point on a slab in our DFT code, with a search for lower electronic states, 7 runs (130 to 153 atoms): 92 to 671 s each on 16 vCPUs (AMD EPYC, Intel Xeon).", "a search for a fragment's poses with the learned potential PET-MAD (143 atoms): 3,011 s on 16 vCPUs (Intel Xeon).", "a search for a fragment's poses among spectators with the learned potential PET-MAD (153 atoms): 1,939 s on 16 vCPUs (Intel Xeon).", "a search for spectators' places around a held fragment with the learned potential PET-MAD (153 atoms): 198 s on 16 vCPUs (AMD EPYC).", "r²SCAN+rVV10 single point on a slab in our DFT code, with a search for lower electronic states, 4 runs (130 to 153 atoms): 235 to 318 s each on 16 vCPUs (AMD EPYC).", "optB88-vdW single point on a slab in our DFT code, with a search for lower electronic states, 4 runs (130 to 153 atoms): 80 to 239 s each on 16 vCPUs (AMD EPYC, Intel Xeon).", "RPBE single point on a slab in our DFT code, with a search for lower electronic states, 4 runs (130 to 153 atoms): 65 to 159 s each on 16 vCPUs (AMD EPYC, Intel Xeon).", "rev-vdW-DF2 force constants of an adsorbate by finite differences in our DFT code, 4 runs (153 atoms): 1,667 to 3,220 s each on 16 vCPUs (AMD EPYC, Intel Xeon).", "rev-vdW-DF2 relaxation with a molecule's height held in our DFT code, with the learned potential PET-MAD choosing the steps, 2 runs (153 atoms): 634 to 664 s each on 16 vCPUs (AMD EPYC, Intel Xeon)."]}